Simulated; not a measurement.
{"material": "amorphous SiO₂/largely crystalline HfO₂ with an oxide layer of 50% Lu and 50% Sr", "family": "dipole layers between amorphous silica and largely crystalline hafnia", "design": {"dopant": "Sr", "codopant": "Lu", "share": 50}, "added_cations_1e14_per_cm2": {"Lu": 3.63, "Sr": 3.63}, "method": "Learned potentials made this structure. NEP89 quenched the two films, and PET-MAD relaxed them, and then, with every mass set to 25 u, melted the middle of the stack at 5000 K, held it at 3200 K for 4.5 ps, cooled it to 1400 K in 9 ps and then to 100 K, and relaxed it. r²SCAN at 500 eV (PAW, Γ point, dipole correction) then relaxed it for up to 12 steps, towards 0.12 eV/Å. Atoms tagged 0 stayed where the potentials put them, and those tagged 2 moved as one body. The undoped stacks' and crystalline oxides' values were calculated beforehand in the DFT code, with the same PAW files. A threshold shift is the vacuum step of a blank, which is the same stack with a layer of HfO₂, less this stack's.", "check_against_measurements": "This method missed its check: for six elements, differences between mean shifts were 0.32 V off, where 0.25 was allowed and predicting no change gives 0.44. That supports a large change's direction, and not its size. The other quantities are unchecked. No measured shift was compared for Lu. Measured with Sr alone, in other stacks: the most negative of five caps of unknown dose (Kirsch et al., Applied Physics Letters, 2008), whose shifts were 0.25 to 0.6 V in size (Sivasubramani et al., VLSI Symposium 2007).", "limits": "There is no silicon channel, gate metal or fixed charge, and the layer was put at the interface by hand. The potentials have no explicit long-range electrostatics. PET-MAD's energies favour large dipoles more than r²SCAN's do, so it probably exaggerates differences between layers. The slab's free faces can set its gap. The melt's height is fixed by an assumed volume for each oxide, which the added thickness mostly repeats.", "note": "This is one small glass. Its step scatters from glass to glass by 0.6 to 1.2 V, depending on the layer, so only the mean of many is a prediction. A state's shares are as the DFT code divides it among the atoms, and another division would give other shares.", "zero_of_the_shifts": "The blank only adds HfO₂ to HfO₂, which should shift nothing, yet its vacuum step lies 0.26 ± 0.05 V from that of the stack with no layer, for an unknown cause. So the zero of these shifts is unsure by about that much, and those from the blank were mostly more negative than the measured ones.", "threshold_shift_of_all_cells_V": {"mean": -0.801, "standard_error": 0.08, "cells": 128, "mean_from_the_stack_with_no_layer": -0.537}, "r2SCAN": {"vacuum_step_hafnia_less_silica_eV": 0.062, "slab_gap_eV": 3.919, "highest_filled_state_shares": {"Si": 0.0, "O": 0.91, "Hf": 0.04, "Lu": 0.05, "Sr": 0.0}, "lowest_empty_state_shares": {"Si": 0.19, "O": 0.7, "Hf": 0.01, "Lu": 0.01, "Sr": 0.09}, "threshold_shift_V": -2.204, "largest_force_left_eV_per_angstrom": 0.113, "dopants": {"Lu": {"effective_coordination_number": 4.94, "oxygen_bond_angstrom": 2.191, "share_of_its_oxygens_on_Si": 0.5, "share_of_its_oxygens_on_Hf": 0.56}, "Sr": {"effective_coordination_number": 5.45, "oxygen_bond_angstrom": 2.564, "share_of_its_oxygens_on_Si": 0.64, "share_of_its_oxygens_on_Hf": 0.41}}, "Si_O_Si_bridges": 40, "oxygens_on_one_Si": 16, "O_O_bonds": 0}, "structure_from_the_learned_potentials": {"cell_angstrom": [10.5, 10.5, 29.0], "elements": "Si Si O O O Si O Si Si O O Si O O Si O O O O O O Si O O Si Si Si Si O O O Si O O O O Si O Si O O O O O Si O O O Si O O Si O Si O O Si O O O Si O Si O O O O O Si O Si O Hf O Hf O O O O O O O O O Hf Hf Hf Hf O O O O O O O Hf Hf Hf O O O O O Hf Hf O O O O Hf O Hf O O O Hf O Hf Hf O Hf O O Hf O O O O Hf Hf Hf O Hf O O O O O Hf O Hf O O O O O O Lu O Sr Sr Sr O Lu O O Lu O O O Sr Lu", "tags": "110100111011100001001011010000100110001000000011011111000101111100111011111111111121212121222112112221222221222212122122121212212121112121111222111111111111111111", "positions_angstrom": [[6.954, 8.131, 14.158], [5.686, 7.524, 9.413], [6.332, 1.3, 5.133], [0.402, 10.382, 13.44], [5.314, 8.679, 8.34], [4.929, 1.329, 5.986], [2.088, 0.517, 11.477], [2.486, 3.735, 12.811], [6.061, 10.163, 17.386], [9.841, 3.925, 6.86], [1.678, 2.365, 13.418], [8.551, 1.39, 11.841], [2.172, 3.417, 11.192], [1.359, 10.039, 5.379], [8.41, 9.022, 7.327], [3.289, 8.158, 5.56], [5.456, 6.79, 6.356], [10.166, 4.39, 10.746], [3.045, 9.826, 7.572], [9.927, 9.384, 6.898], [4.441, 6.54, 9.972], [8.284, 3.799, 7.321], [3.161, 8.669, 11.863], [7.896, 2.553, 17.986], [10.483, 0.13, 6.025], [8.372, 6.642, 12.132], [7.74, 1.018, 5.907], [6.879, 6.454, 7.051], [4.402, 2.863, 6.067], [0.426, 1.409, 6.895], [8.032, 2.768, 11.141], [3.821, 6.833, 6.339], [3.861, 0.31, 5.296], [6.999, 5.077, 17.533], [3.229, 3.6, 15.519], [8.003, 7.577, 6.722], [0.567, 2.962, 7.286], [3.082, 6.84, 7.817], [8.566, 4.115, 10.439], [7.867, 2.301, 6.894], [8.279, 9.181, 8.919], [9.19, 0.723, 5.153], [6.716, 6.516, 8.67], [3.444, 5.372, 5.712], [4.472, 10.071, 8.346], [1.948, 3.514, 6.712], [6.278, 0.435, 16.018], [4.133, 10.364, 9.901], [2.856, 9.693, 5.942], [7.904, 5.405, 11.169], [1.743, 5.082, 13.25], [3.339, 5.764, 8.97], [6.434, 8.337, 10.611], [4.594, 4.068, 14.819], [8.104, 3.951, 8.913], [0.556, 2.949, 8.904], [3.469, 4.04, 6.662], [7.91, 1.323, 13.289], [7.447, 10.14, 6.689], [8.117, 0.027, 11.051], [1.029, 1.061, 12.552], [4.579, 0.43, 12.459], [1.108, 3.961, 10.093], [6.99, 7.036, 12.902], [3.98, 4.497, 8.167], [5.157, 0.792, 7.52], [1.912, 5.326, 9.6], [8.896, 7.953, 11.235], [3.546, 10.204, 11.465], [7.414, 4.981, 6.626], [7.938, 9.04, 10.474], [9.521, 6.359, 13.18], [7.741, 3.442, 16.26], [9.728, 5.213, 19.531], [7.813, 1.584, 19.643], [4.104, 3.936, 13.165], [9.44, 2.687, 20.255], [7.751, 7.344, 18.201], [5.998, 3.296, 15.08], [9.248, 0.059, 19.975], [5.891, 2.239, 20.166], [4.869, 0.136, 18.418], [2.354, 9.437, 23.859], [5.298, 7.782, 20.061], [2.352, 2.753, 22.333], [3.997, 1.635, 19.58], [5.851, 8.002, 22.339], [7.822, 5.939, 19.624], [4.102, 6.598, 21.853], [2.782, 10.411, 19.734], [9.353, 9.433, 23.863], [7.602, 9.12, 22.046], [2.351, 1.377, 23.806], [9.294, 7.668, 20.209], [2.197, 2.542, 20.289], [4.104, 0.087, 23.43], [0.8, 0.493, 19.904], [8.922, 9.028, 18.656], [2.352, 6.627, 23.808], [0.602, 9.12, 22.043], [0.605, 6.599, 21.852], [7.345, 10.335, 18.406], [0.602, 3.87, 22.04], [5.852, 2.754, 22.333], [7.603, 0.086, 23.432], [2.35, 4.185, 23.86], [7.6, 6.6, 21.852], [0.919, 3.98, 17.308], [4.101, 1.349, 21.849], [7.603, 5.337, 23.432], [0.605, 1.348, 21.847], [9.352, 2.752, 22.333], [6.016, 5.147, 20.069], [5.854, 4.181, 23.862], [2.849, 8.49, 17.276], [4.102, 5.337, 23.434], [7.604, 1.348, 21.849], [5.953, 6.586, 16.867], [0.603, 5.336, 23.431], [9.353, 6.624, 23.806], [0.637, 3.657, 19.222], [4.103, 3.871, 22.045], [0.53, 9.202, 18.826], [9.352, 8.002, 22.337], [0.297, 6.961, 17.664], [4.105, 9.123, 22.042], [9.352, 1.372, 23.802], [0.66, 1.687, 18.42], [2.353, 8.003, 22.336], [3.908, 8.821, 18.899], [0.603, 0.087, 23.429], [2.033, 5.245, 19.564], [4.234, 5.91, 19.93], [5.464, 8.704, 14.082], [5.852, 9.431, 23.867], [0.772, 7.698, 15.206], [9.353, 4.183, 23.86], [2.528, 7.727, 20.149], [1.043, 8.999, 16.745], [9.364, 9.18, 16.664], [0.704, 6.857, 19.613], [5.853, 1.371, 23.8], [7.603, 3.871, 22.043], [5.85, 6.622, 23.808], [8.954, 4.881, 15.621], [4.268, 6.367, 18.008], [10.174, 1.699, 11.841], [1.928, 2.24, 16.63], [7.963, 9.361, 14.001], [9.994, 3.972, 13.715], [4.458, 6.871, 12.756], [0.859, 8.002, 12.822], [5.573, 8.609, 17.296], [9.417, 0.261, 15.025], [9.132, 2.266, 15.414], [7.302, 7.258, 15.463], [9.387, 6.854, 15.998], [3.491, 2.475, 17.962], [1.047, 0.315, 16.015], [4.828, 5.683, 15.222], [2.352, 5.771, 16.524], [6.066, 0.342, 13.915]]}, "structure_after_r2SCAN": {"cell_angstrom": [10.5, 10.5, 29.0], "elements": "Si Si O O O Si O Si Si O O Si O O Si O O O O O O Si O O Si Si Si Si O O O Si O O O O Si O Si O O O O O Si O O O Si O O Si O Si O O Si O O O Si O Si O O O O O Si O Si O Hf O Hf O O O O O O O O O Hf Hf Hf Hf O O O O O O O Hf Hf Hf O O O O O Hf Hf O O O O Hf O Hf O O O Hf O Hf Hf O Hf O O Hf O O O O Hf Hf Hf O Hf O O O O O Hf O Hf O O O O O O Lu O Sr Sr Sr O Lu O O Lu O O O Sr Lu", "tags": "110100111011100001001011010000100110001000000011011111000101111100111011111111111121212121222112112221222221222212122122121212212121112121111222111111111111111111", "positions_angstrom": [[6.756, 8.035, 14.163], [5.669, 7.513, 9.412], [6.332, 1.3, 5.133], [0.235, 10.189, 13.315], [5.314, 8.679, 8.34], [4.929, 1.329, 5.986], [1.966, 0.36, 11.396], [2.378, 3.517, 12.852], [5.803, 9.774, 17.337], [9.841, 3.925, 6.86], [1.581, 2.12, 13.399], [8.451, 1.34, 11.826], [2.077, 3.312, 11.215], [1.359, 10.039, 5.379], [8.41, 9.022, 7.327], [3.289, 8.158, 5.56], [5.456, 6.79, 6.356], [10.133, 4.384, 10.745], [3.045, 9.826, 7.572], [9.927, 9.384, 6.898], [4.437, 6.521, 9.962], [8.284, 3.799, 7.321], [3.106, 8.546, 11.778], [7.702, 2.148, 17.917], [10.483, 0.13, 6.025], [8.259, 6.594, 12.16], [7.74, 1.018, 5.907], [6.879, 6.454, 7.051], [4.402, 2.863, 6.067], [0.426, 1.409, 6.895], [7.993, 2.746, 11.129], [3.821, 6.833, 6.339], [3.861, 0.31, 5.296], [6.856, 4.681, 17.5], [3.145, 3.261, 15.441], [8.003, 7.577, 6.722], [0.567, 2.962, 7.286], [3.082, 6.84, 7.817], [8.535, 4.094, 10.447], [7.867, 2.301, 6.894], [8.279, 9.181, 8.919], [9.19, 0.723, 5.153], [6.716, 6.516, 8.67], [3.444, 5.372, 5.712], [4.472, 10.071, 8.346], [1.948, 3.514, 6.712], [5.942, 0.159, 16.035], [4.1, 10.336, 9.894], [2.856, 9.693, 5.942], [7.848, 5.372, 11.163], [1.614, 4.826, 13.367], [3.33, 5.756, 8.976], [6.406, 8.326, 10.601], [4.503, 3.749, 14.743], [8.104, 3.951, 8.913], [0.556, 2.949, 8.904], [3.469, 4.04, 6.662], [7.774, 1.275, 13.248], [7.447, 10.14, 6.689], [8.048, -0.011, 11.021], [0.907, 0.883, 12.483], [4.422, 0.347, 12.465], [1.078, 3.933, 10.117], [6.849, 6.979, 12.86], [3.98, 4.497, 8.167], [5.157, 0.792, 7.52], [1.925, 5.289, 9.637], [8.836, 7.893, 11.264], [3.456, 10.1, 11.429], [7.414, 4.981, 6.626], [7.91, 8.997, 10.473], [9.365, 6.278, 13.257], [7.578, 3.101, 16.226], [9.507, 4.748, 19.375], [7.588, 1.12, 19.544], [4.004, 3.697, 13.106], [9.253, 2.177, 20.142], [7.424, 6.974, 18.176], [5.863, 2.876, 14.971], [9.018, -0.406, 19.858], [5.665, 1.768, 20.076], [4.665, -0.323, 18.444], [2.116, 8.925, 23.752], [5.055, 7.313, 19.976], [2.114, 2.24, 22.226], [3.764, 1.184, 19.507], [5.613, 7.489, 22.232], [7.584, 5.465, 19.499], [3.864, 6.086, 21.746], [2.524, 9.968, 19.644], [9.115, 8.921, 23.757], [7.363, 8.608, 21.939], [2.113, 0.864, 23.699], [9.077, 7.193, 20.087], [1.93, 2.063, 20.171], [3.866, -0.425, 23.324], [0.554, 0.09, 19.78], [8.709, 8.58, 18.545], [2.114, 6.115, 23.702], [0.364, 8.608, 21.936], [0.367, 6.087, 21.745], [7.142, 9.906, 18.276], [0.364, 3.358, 21.934], [5.614, 2.241, 22.227], [7.365, -0.426, 23.325], [2.112, 3.673, 23.753], [7.362, 6.088, 21.746], [0.766, 3.581, 17.165], [3.863, 0.837, 21.743], [7.364, 4.824, 23.325], [0.366, 0.836, 21.741], [9.114, 2.24, 22.226], [5.775, 4.68, 19.963], [5.615, 3.669, 23.756], [2.649, 8.011, 17.233], [3.864, 4.824, 23.327], [7.365, 0.836, 21.742], [5.823, 6.254, 16.84], [0.365, 4.824, 23.324], [9.115, 6.111, 23.699], [0.414, 3.213, 19.075], [3.864, 3.359, 21.938], [0.312, 8.763, 18.737], [9.114, 7.49, 22.23], [0.045, 6.569, 17.507], [3.867, 8.611, 21.935], [9.114, 0.86, 23.695], [0.448, 1.256, 18.249], [2.115, 7.491, 22.229], [3.671, 8.377, 18.871], [0.365, -0.425, 23.322], [1.801, 4.788, 19.431], [4.0, 5.434, 19.808], [5.271, 8.595, 14.045], [5.614, 8.918, 23.761], [0.707, 7.414, 15.078], [9.115, 3.671, 23.754], [2.29, 7.244, 20.039], [0.89, 8.616, 16.693], [9.208, 8.806, 16.552], [0.459, 6.398, 19.474], [5.615, 0.859, 23.694], [7.365, 3.359, 21.936], [5.611, 6.11, 23.702], [8.69, 4.604, 15.513], [4.116, 5.907, 17.888], [10.08, 1.615, 11.816], [1.796, 1.858, 16.516], [7.773, 9.263, 14.017], [9.85, 3.703, 13.716], [4.331, 6.719, 12.804], [0.797, 7.872, 12.744], [5.312, 8.234, 17.188], [9.356, -0.018, 15.023], [9.056, 1.973, 15.432], [7.11, 7.078, 15.408], [9.248, 6.59, 15.696], [3.333, 2.034, 17.869], [0.934, -0.085, 15.9], [4.787, 5.341, 15.137], [2.18, 5.421, 16.4], [5.916, 0.321, 13.937]]}, "run_times": ["melt and quench of 2 cells with the learned potential PET-MAD, 64 runs (162 atoms): 1,963 to 6,374 s each on 4 vCPUs (AMD EPYC, Intel Xeon).", "r²SCAN relaxation, 128 runs (162 atoms): 132 to 959 s each on 16 vCPUs (AMD EPYC, Intel Xeon).", "HSE06 single point, 4 runs (162 atoms): 443 to 1,154 s each on 16 vCPUs (AMD EPYC, Intel Xeon)."]}